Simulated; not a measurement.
{"formula": "K3AgSe4", "space_group": "Immm", "property": "optical response and colour of a metal", "method": {"name": "r²SCAN+rVV10", "program": "dft", "known_error": "In our tests on 21 metals, its reflectance near 633 nm missed the measured one by 4 percentage points in the median, but by 19 to 28 in copper, TiN and AuAl₂, and in an earlier test by 38 in VN."}, "notes": ["The spectrum is that of independent particles, without local fields or spin–orbit coupling. The free electrons' damping isn't calculated, but taken as 0.1 eV. The transitions between bands are smeared by 0.1 eV, and their lifetimes, which would smooth peaks and dips, are left out.", "A reflectance is a flat surface's at normal incidence, and the colour is that of its mirror reflection in daylight. They and ε are means over polarisations. The film is free-standing and has that mean ε, and the sunlight is AM1.5G. The sphere is far smaller than the wavelength, and a value for a range is a mean over photon energy. The dip is the lowest clear local minimum from 390 to 750 nm, and its place is only rough.", "The lowest plasmon is taken as the first energy at which ε₁ rises through zero with an ε₂ under 2, or under 5 if that zero is sharp. The strongest peak of energy loss can lie far higher."], "caution": "Some of these results are doubtful; see the notes after them.", "values": {"unscreened_plasma_energy_of_free_electrons_eV": 2.48, "least_unscreened_plasma_energy_over_polarisations_eV": 0.49, "polarisation_of_plasmon_and_onset": "along b", "lowest_plasmon_eV": 1.85, "interband_onset_eV": 1.05, "width_of_clear_window_above_plasmon_eV": 0.81, "reflectance_percent": {"450 nm": 17, "550 nm": 9, "633 nm": 15, "650 nm": 16}, "permittivity_at_633_nm": {"ε1": 1.5, "ε2": 1.9}, "dip_in_reflectance": {"wavelength_nm": 590, "reflectance_percent": 7}, "interband_ε2": {"0.5 eV": 0.0, "0.75 eV": 0.04, "1 eV": 0.17, "1.25 eV": 3.9, "1.5 eV": 1.8, "2 eV": 1.3, "3 eV": 3.2, "5 eV": 3.1}, "colour_CIELAB": {"L*": 37, "a*": 12, "b*": -18, "C*": 21}, "sunlight_absorbed_by_an_opaque_piece_percent": 77, "daylight_through_a_10_nm_film_percent": 92, "width_of_hyperbolic_range_eV": 0.76, "absorption_of_a_small_sphere_in_water_um2_per_um3": {"400 to 700 nm": 4.4, "700 to 1350 nm": 10}, "mean_interband_ε2_from_800_to_2500_nm": 1.2}, "structure": {"cell": {"a": 4.966, "b": 5.785, "c": 17.175}, "sites": [["K", "2a", 0, 0, 0], ["K", "4j", 0.5, 0, 0.3015], ["Ag", "2c", 0.5, 0.5, 0], ["Se", "8l", 0, 0.287, 0.3789]], "relaxed_in": "r²SCAN+rVV10", "starting_structure": "a calculated one from the Alexandria database"}, "ground_state": {"method": "r²SCAN+rVV10", "program": "dft", "energy_above_hull_meV_per_atom": 84, "magnetic_order": "none"}, "notes_on_the_results": {"notes": ["The free electrons' plasma energy is 2.48 eV (0.5 along a, 4.2 along b and 0.7 along c). The plasmon is given for light polarised along b, where the crystal conducts best. That polarisation's ε₁ first rises through zero at 1.12 eV, but with an ε₂ of 4.8 that is too damped to count as a plasmon. With such a loss a zero counts only if its width is under a fifth of its energy, and this one's width is 0.27 eV, which depends on the assumed damping. The lowest zero that is sharp, or has little loss, is the plasmon at 1.85 eV. By axis, the lowest plasmons are: 0.24 eV along a, 1.85 eV (a zero at 1.12 eV is too damped) along b and 0.34 eV along c.", "Up to 8 eV, the mean ε₂ of the transitions between bands has local peaks of 4.0 at 1.3 eV, 2.9 at 1.8 eV, 5.7 at 3.4 eV and 5.4 at 5.9 eV. For light polarised along b, the ε₂ of the transitions between bands first reaches 1 at 1.05 eV. It stays under 1 from the plasmon up to 2.66 eV, which is a clear window of 0.81 eV.", "At 633 nm, by axis, ε is 3.6 + 0.08i along a, 1.2 + 0.99i along b and −0.17 + 4.7i along c. Depending on the polarisation, it reflects 10% along a, 4% along b and 31% along c, a contrast of 27 points.", "Between 0.5 and 5 eV, a small sphere of it in water absorbs with its most prominent peak at 1.64 eV, where its cross-section for each volume is 26 μm² per μm³ and ε is −2.9 + 2.2i for the polarisation that absorbs most. By 5 eV that cross-section has risen further, to 41. The sphere's plasmon needs ε₁ near −3.5 and a small ε₂.", "From 0.3 eV, the lowest energy that is looked at, to 1.06 eV the crystal is hyperbolic: ε₁ is negative for one polarisation and positive for another, and in both larger in size than ε₂. The loss matters least at 0.76 eV, where ε is 3.3 + 0.13i along a, −22 + 4.0i along b and 4.6 + 0.15i along c. Its upper end is set by the negative ε₁, and just beyond it ε is −2.3 + 3.0i along b. The next widest such range is from 1.45 to 1.72 eV.", "Its free electrons move almost only along one direction. Such a metal often opens a gap by a Peierls distortion, which needs a larger cell or less symmetry than the relaxation allows."]}, "run_times": {"this_property": ["r²SCAN+rVV10 single point with independent-particle optics (8 atoms, 240 k-points, 120-point k-mesh for the optics, 124 bands, k·p interpolation between the k-points): 2.1 min on 4 vCPUs (Intel Xeon)."]}}